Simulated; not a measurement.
{"formula": "Sc2Rh5Ir", "space_group": "Pbam", "property": "optical response and colour of a metal", "method": {"name": "r²SCAN", "program": "dft", "known_error": "In our tests on 21 metals, its reflectance near 633 nm missed the measured one by 4 percentage points in the median, but by 19 to 28 in copper, TiN and AuAl₂, and in an earlier test by 38 in VN."}, "notes": ["The spectrum is that of independent particles, without local fields or spin–orbit coupling. The free electrons' damping isn't calculated, but taken as 0.1 eV. The transitions between bands are smeared by 0.1 eV, and their lifetimes, which would smooth peaks and dips, are left out.", "A reflectance is a flat surface's at normal incidence, and the colour is that of its mirror reflection in daylight. They and ε are means over polarisations. The film is free-standing and has that mean ε, and the sunlight is AM1.5G. The sphere is far smaller than the wavelength, and a value for a range is a mean over photon energy.", "The lowest plasmon is taken as the first energy at which ε₁ rises through zero with an ε₂ under 2, or under 5 if that zero is sharp. The strongest peak of energy loss can lie far higher. Over 8 eV ε₁ often grazes zero, so the plasmon can be many eV wide, and another zero could have counted. Its energy hasn't been tested against measurement."], "structure": {"cell": {"a": 5.51, "b": 11.025, "c": 3.907}, "sites": [["Sc", "4g", 0.2431, 0.1277, 0], ["Rh", "2b", 0, 0, 0.5], ["Rh", "4g", 0.2447, 0.378, 0], ["Rh", "4h", 0.0041, 0.7479, 0.5], ["Ir", "2d", 0, 0.5, 0.5]], "relaxed_in": "r²SCAN", "starting_structure": "a calculated one from the Alexandria database"}, "values": {"unscreened_plasma_energy_of_free_electrons_eV": 4.91, "least_unscreened_plasma_energy_over_polarisations_eV": 4.83, "polarisation_of_plasmon_and_onset": "none, as they are those of the mean ε", "lowest_plasmon_eV": 9.78, "interband_onset_eV": null, "reflectance_percent": {"450 nm": 52, "550 nm": 73, "633 nm": 77, "650 nm": 78}, "permittivity_at_633_nm": {"ε1": -23, "ε2": 24}, "interband_ε2": {"0.5 eV": 44, "0.75 eV": 49, "1 eV": 77, "1.25 eV": 75, "1.5 eV": 61, "2 eV": 22, "3 eV": 13, "5 eV": 9.8}, "plasmonic_quality_−ε1/ε2_at_633_nm": 0.99, "colour_CIELAB": {"L*": 88, "a*": -3, "b*": 16, "C*": 16}, "sunlight_absorbed_by_an_opaque_piece_percent": 29, "daylight_through_a_10_nm_film_percent": 20, "width_of_hyperbolic_range_eV": 0.0, "absorption_of_a_small_sphere_in_water_um2_per_um3": {"400 to 700 nm": 15, "700 to 1350 nm": 2.0}, "mean_interband_ε2_from_800_to_2500_nm": 63}, "ground_state": {"method": "r²SCAN", "program": "dft", "energy_above_hull_meV_per_atom": 0, "magnetic_order": "none"}, "notes_on_the_results": {"notes": ["The free electrons' plasma energy is 4.91 eV (5.0 along a, 4.8 along b and 4.9 along c). The mean ε₁ first rises through zero at 0.71 eV, but with an ε₂ of 48 that is too damped to count as a plasmon. The lowest zero that is sharp, or has little loss, is the plasmon at 9.78 eV.", "Up to 8 eV, the mean ε₂ of the transitions between bands has local peaks of 80 at 1.1 eV and 20 at 4.0 eV. It is already over 1 at 0.3 eV, the lowest energy that is looked at, so no onset is given. A clear window, in which it stays under 1 just above the plasmon, is looked for only where the plasmon lies under 5 eV.", "Between 0.5 and 5 eV, a small sphere of it in water absorbs with its most prominent peak at 3.44 eV, where its cross-section for each volume is 29 μm² per μm³ and ε is −0.54 + 11i for the polarisation that absorbs most. By 5 eV that cross-section has risen further, to 45. The sphere's plasmon needs ε₁ near −3.5 and a small ε₂.", "From 1.11 eV to 1.16 eV, ε₁ is negative for one polarisation and positive for another. But to count as hyperbolic it has to be larger in size than ε₂ in both, and no such range is 0.05 eV wide. Within that stretch it comes nearest at 1.12 eV, where ε is −1.1 + 84i along a, −2.2 + 83i along b and 2.4 + 78i along c."]}, "run_times": {"this_property": ["r²SCAN single point with independent-particle optics (16 atoms, 252 k-points, 126-point k-mesh for the optics, 281 bands, k·p interpolation between the k-points): 7.2 min on 4 vCPUs (Intel Xeon)."]}}